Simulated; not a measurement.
{"formula": "YMg4Cu", "space_group": "Cmmm", "property": "Bader charges", "method": {"name": "r²SCAN, with Bader's analysis of the density", "program": "our DFT code", "known_error": "In our tests on over 100 crystals, our DFT code's and VASP's mean charges of an element differed by 0.01 e in the median, and by about 0.3 e at most, in perchlorates, where our DFT code's match a calculation with all the electrons."}, "notes": ["Sites are numbered by element in the order of the structure's list, and are given only where an element's atoms differ by 0.05 e or more.", "A Bader charge is not an oxidation state: in a salt it's usually smaller, and in an alloy it also counts how the atoms share the space.", "Our own script averages the atoms' charges, and gives any maximum of the density on a bond between two like atoms of a non-metal or metalloid to those atoms.", "Electrons between the atoms, as in an electride, count as an atom's unless the density has a maximum there."], "caution": "The crystal's structure or ground state is in some doubt; see the notes after the results.", "structure": {"cell": {"a": 13.502, "b": 20.225, "c": 3.873}, "sites": [["Y", "4g", 0.3013, 0, 0], ["Y", "4i", 0, 0.3675, 0], ["Mg", "2a", 0, 0, 0], ["Mg", "2c", 0.5, 0, 0.5], ["Mg", "4i", 0, 0.1654, 0], ["Mg", "8p", 0.2453, 0.1687, 0], ["Mg", "8q", 0.119, 0.2558, 0.5], ["Mg", "8q", 0.1314, 0.0802, 0.5], ["Cu", "8q", 0.1591, 0.3947, 0.5]], "relaxed_in": "r²SCAN", "starting_structure": "a calculated one from the Materials Project"}, "values": {"mean_charges_e": {"Y": 1.48, "Mg": 0.41, "Cu": -3.11}, "charges_of_unlike_sites_e": {"Mg1": -0.38, "Mg2": 0.72, "Mg3": -0.54, "Mg4": 0.77, "Mg5": 0.48, "Mg6": 0.56}, "mean_basin_volumes_Å3": {"Y": 18.5, "Mg": 18.5, "Cu": 39.7}}, "ground_state": {"method": "r²SCAN", "program": "our DFT code", "energy_above_hull_meV_per_atom": 0, "magnetic_order": "none"}, "notes_on_the_results": {"notes": ["The remaining notes are on the crystal's structure and ground state.", "Learned potentials relaxed some other structures of this formula and put them higher, and DFT didn't calculate them, so one may still be lower."]}, "run_times": {"this_property": ["Our DFT code, r²SCAN single point with Bader charges (24 atoms, 168 k-points): 28 s on 16 vCPUs (AMD EPYC)."]}}